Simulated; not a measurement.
{"formula": "C21H16Cl2O", "space_group": "P-1", "property": "electric field gradients and quadrupole couplings", "method": {"name": "r²SCAN+rVV10", "program": "dft", "known_error": "In our tests on 74 crystals, 83 quadrupole couplings of various elements lay typically 10% from the measured ones, and within 25% four times in five, though small ones can be far off."}, "notes": ["The gradients are for atoms at rest. Vzz is the tensor's principal value of largest size. A coupling is the size of eQVzz/h, for the isotope's tabulated quadrupole moment Q (Stone, IAEA, INDC(NDS)-0833, 2021). A site's number counts its element's sites in the structure's order.", "Our tests had no ²H. Where water or a CH₃, NH₃ or NH₄ group turns, a measured coupling is an average, and can be far smaller."], "caution": "The crystal's structure or ground state is in some doubt; see the notes after the results.", "structure": {"cell": {"a": 7.336, "b": 8.069, "c": 15.334, "alpha": 96.57, "beta": 101.53, "gamma": 105.51}, "sites": [["C", "2i", 0.0313, 0.3946, 0.1393], ["C", "2i", 0.034, 0.5256, 0.7934], ["C", "2i", 0.0917, 0.668, 0.9464], ["C", "2i", 0.2208, 0.88, 0.558], ["C", "2i", 0.2193, 0.5018, 0.812], ["C", "2i", 0.2286, 0.6994, 0.5663], ["C", "2i", 0.2366, 0.6388, 0.6454], ["C", "2i", 0.2334, 0.588, 0.4852], ["C", "2i", 0.2534, 0.4145, 0.4934], ["C", "2i", 0.2509, 0.2989, 0.4096], ["C", "2i", 0.2637, 0.4714, 0.6552], ["C", "2i", 0.2756, 0.6445, 0.9672], ["C", "2i", 0.2722, 0.364, 0.5754], ["C", "2i", 0.286, 0.4193, 0.7392], ["C", "2i", 0.3088, 0.1603, 0.8115], ["C", "2i", 0.3367, 0.5584, 0.9003], ["C", "2i", 0.3775, 0.2829, 0.7585], ["C", "2i", 0.3954, 0.0302, 0.8282], ["C", "2i", 0.3719, 0.8549, 0.2585], ["C", "2i", 0.4453, 0.976, 0.2073], ["C", "2i", 0.4606, 0.7266, 0.2752], ["H", "2i", 0.0597, 0.5219, 0.2742], ["H", "2i", 0.1, 0.8769, 0.5024], ["H", "2i", 0.1141, 0.2741, 0.3589], ["H", "2i", 0.177, 0.3819, 0.1531], ["H", "2i", 0.1838, 0.1651, 0.8382], ["H", "2i", 0.2057, 0.9476, 0.6207], ["H", "2i", 0.2356, 0.7238, 0.7053], ["H", "2i", 0.2473, 0.8598, 0.2853], ["H", "2i", 0.2687, 0.174, 0.424], ["H", "2i", 0.2849, 0.2345, 0.5804], ["H", "2i", 0.354, 0.956, 0.5421], ["H", "2i", 0.3407, 0.9343, 0.8681], ["H", "2i", 0.369, 0.6942, 0.0346], ["H", "2i", 0.3673, 0.361, 0.3787], ["H", "2i", 0.4012, 0.6322, 0.3147], ["H", "2i", 0.4806, 0.541, 0.9159], ["O", "2i", 0.2214, 0.6403, 0.4116], ["Cl", "2i", 0.0147, 0.7788, 0.0283], ["Cl", "2i", 0.334, 0.1363, 0.187]], "relaxed_in": "r²SCAN+rVV10", "starting_structure": "a measured one from the Crystallography Open Database"}, "values": {"sites": {"C1": {"Vzz_1e21_V_per_m2": 2.46, "asymmetry": 0.3}, "C2": {"Vzz_1e21_V_per_m2": 3.5, "asymmetry": 0.2}, "C3": {"Vzz_1e21_V_per_m2": -3.65, "asymmetry": 0.51}, "C4": {"Vzz_1e21_V_per_m2": 0.66, "asymmetry": 0.57}, "C5": {"Vzz_1e21_V_per_m2": 2.32, "asymmetry": 0.4}, "C6": {"Vzz_1e21_V_per_m2": 2.7, "asymmetry": 0.47}, "C7": {"Vzz_1e21_V_per_m2": 2.9, "asymmetry": 0.4}, "C8": {"Vzz_1e21_V_per_m2": 4.01, "asymmetry": 0.31}, "C9": {"Vzz_1e21_V_per_m2": 2.75, "asymmetry": 0.44}, "C10": {"Vzz_1e21_V_per_m2": 0.72, "asymmetry": 0.26}, "C11": {"Vzz_1e21_V_per_m2": 2.48, "asymmetry": 0.01}, "C12": {"Vzz_1e21_V_per_m2": 2.4, "asymmetry": 0.27}, "C13": {"Vzz_1e21_V_per_m2": 2.84, "asymmetry": 0.4}, "C14": {"Vzz_1e21_V_per_m2": 3.12, "asymmetry": 0.27}, "C15": {"Vzz_1e21_V_per_m2": 3.01, "asymmetry": 0.06}, "C16": {"Vzz_1e21_V_per_m2": 2.99, "asymmetry": 0.09}, "C17": {"Vzz_1e21_V_per_m2": 2.41, "asymmetry": 0.38}, "C18": {"Vzz_1e21_V_per_m2": 2.44, "asymmetry": 0.26}, "C19": {"Vzz_1e21_V_per_m2": 2.69, "asymmetry": 0.27}, "C20": {"Vzz_1e21_V_per_m2": -3.68, "asymmetry": 0.52}, "C21": {"Vzz_1e21_V_per_m2": 3.51, "asymmetry": 0.18}, "H1": {"Vzz_1e21_V_per_m2": 2.62, "asymmetry": 0.06, "isotope": "2H", "quadrupole_coupling_size_MHz": 0.181, "highest_NQR_line_MHz": 0.139}, "H2": {"Vzz_1e21_V_per_m2": 2.79, "asymmetry": 0.03, "isotope": "2H", "quadrupole_coupling_size_MHz": 0.193, "highest_NQR_line_MHz": 0.146}, "H3": {"Vzz_1e21_V_per_m2": 2.8, "asymmetry": 0.02, "isotope": "2H", "quadrupole_coupling_size_MHz": 0.193, "highest_NQR_line_MHz": 0.146}, "H4": {"Vzz_1e21_V_per_m2": 2.93, "asymmetry": 0.06, "isotope": "2H", "quadrupole_coupling_size_MHz": 0.202, "highest_NQR_line_MHz": 0.155}, "H5": {"Vzz_1e21_V_per_m2": 2.87, "asymmetry": 0.06, "isotope": "2H", "quadrupole_coupling_size_MHz": 0.199, "highest_NQR_line_MHz": 0.152}, "H6": {"Vzz_1e21_V_per_m2": 2.81, "asymmetry": 0.04, "isotope": "2H", "quadrupole_coupling_size_MHz": 0.194, "highest_NQR_line_MHz": 0.148}, "H7": {"Vzz_1e21_V_per_m2": 2.86, "asymmetry": 0.07, "isotope": "2H", "quadrupole_coupling_size_MHz": 0.198, "highest_NQR_line_MHz": 0.151}, "H8": {"Vzz_1e21_V_per_m2": 2.87, "asymmetry": 0.06, "isotope": "2H", "quadrupole_coupling_size_MHz": 0.199, "highest_NQR_line_MHz": 0.152}, "H9": {"Vzz_1e21_V_per_m2": 2.82, "asymmetry": 0.04, "isotope": "2H", "quadrupole_coupling_size_MHz": 0.195, "highest_NQR_line_MHz": 0.148}, "H10": {"Vzz_1e21_V_per_m2": 2.86, "asymmetry": 0.07, "isotope": "2H", "quadrupole_coupling_size_MHz": 0.197, "highest_NQR_line_MHz": 0.152}, "H11": {"Vzz_1e21_V_per_m2": 2.78, "asymmetry": 0.04, "isotope": "2H", "quadrupole_coupling_size_MHz": 0.192, "highest_NQR_line_MHz": 0.146}, "H12": {"Vzz_1e21_V_per_m2": 2.85, "asymmetry": 0.07, "isotope": "2H", "quadrupole_coupling_size_MHz": 0.197, "highest_NQR_line_MHz": 0.151}, "H13": {"Vzz_1e21_V_per_m2": 2.86, "asymmetry": 0.07, "isotope": "2H", "quadrupole_coupling_size_MHz": 0.197, "highest_NQR_line_MHz": 0.151}, "H14": {"Vzz_1e21_V_per_m2": 2.8, "asymmetry": 0.02, "isotope": "2H", "quadrupole_coupling_size_MHz": 0.193, "highest_NQR_line_MHz": 0.146}, "H15": {"Vzz_1e21_V_per_m2": 2.75, "asymmetry": 0.04, "isotope": "2H", "quadrupole_coupling_size_MHz": 0.19, "highest_NQR_line_MHz": 0.145}, "H16": {"Vzz_1e21_V_per_m2": 2.86, "asymmetry": 0.06, "isotope": "2H", "quadrupole_coupling_size_MHz": 0.198, "highest_NQR_line_MHz": 0.151}, "O": {"Vzz_1e21_V_per_m2": -17.1, "asymmetry": 0.06, "isotope": "17O", "quadrupole_coupling_size_MHz": 10.6, "highest_NQR_line_MHz": 3.16}, "Cl1": {"Vzz_1e21_V_per_m2": 35.2, "asymmetry": 0.13, "Vzz_axis": "towards a neighbouring C", "isotope": "35Cl", "quadrupole_coupling_size_MHz": 69.6, "highest_NQR_line_MHz": 34.9}, "Cl2": {"Vzz_1e21_V_per_m2": 34.9, "asymmetry": 0.12, "Vzz_axis": "towards a neighbouring C", "isotope": "35Cl", "quadrupole_coupling_size_MHz": 68.9, "highest_NQR_line_MHz": 34.6}}}, "ground_state": {"method": "r²SCAN+rVV10", "program": "dft", "energy_above_hull_meV_per_atom": 191, "magnetic_order": "none"}, "notes_on_the_results": {"notes": ["By Löwdin's projections, Cl1's p orbital along the axis of Vzz holds 1.27 electrons, and the two across it 1.94 each on average; Cl2's p orbital along the axis of Vzz holds 1.27 electrons, and the two across it 1.93 each on average. These counts move charge from anions to cations, so they compare only between sites with like neighbours, and to about 0.03 electron. In our tests such counts followed large changes of a gradient, but not always those of about 10%.", "The remaining notes are on the crystal's structure and ground state.", "In our tests on crystals of molecules, so narrow a gap in r²SCAN+rVV10 was typically 25 to 40% narrower than HSE06's, which may itself be too narrow."]}, "run_times": {"this_property": ["r²SCAN+rVV10 single point with electric field gradients (80 atoms, 50 k-points): 51 s on 16 vCPUs (Intel Xeon).", "r²SCAN+rVV10 single point (80 atoms, 50 k-points): 55 s on 16 vCPUs (Intel Xeon).", "Together these used 28 vCPU-minutes."]}}